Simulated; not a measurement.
{"material": "amorphous Ti₁O₁.₇₁N₀.₁₉ on InGaAs₂", "family": "amorphous insulators on silicon, germanium and other cubic channels", "design": {"channel": "InGaAs2", "host": "Ti", "guest": null, "share": 0.5, "nitrogen": 0.1}, "what": "one periodic stack of amorphous Ti₁O₁.₇₁N₀.₁₉ and InGaAs₂(001), with two interfaces", "formula": "Ga24In24Ti50As40N10O97", "method": "A stack is periodic, with two abrupt interfaces on InGaAs₂(001), and has no native oxide, interlayer, hydrogen or fixed charge. Both of the channel's faces end in Ga and In. The insulator has just enough extra anions to take the electrons of the faces' cut bonds. The channel is an unstrained, ordered cell of eight atoms, and not a random alloy. The insulator was melted and quenched between the faces by the learned potential PET-MAD, with every mass set to 25 u, under restraints that keep the channel whole, its back bonds free of anions, the anions apart and the film unpolarised. Then r²SCAN relaxed it for up to about eight steps at one k-point, with the channel's inner planes held, and lined up the two sides by the potentials at their atoms. The insulator's edges are medians over 6 cells of the glass alone, which PET-MAD quenched and r²SCAN relaxed. They are from PBE0 with 1/ε∞ of exact exchange, in one snapshot of PET-MAD's zero-point and 300 K vibrations. The channel's edges are HSE06's at r²SCAN's lattice, with the valence edge raised as spin–orbit coupling raises r²SCAN's. The code is our DFT code, but for the channel's lattice and spin–orbit shift and the glass's ε∞, which are VASP's.", "check_against_measurements": {"summary": "This method failed its check, against internal photoemission from one group on 12 channels and photoemission from seven groups on silicon. Between channels, a change in the insulator's conduction edge over the channel's valence edge was 0.68 eV off (root mean square), where 0.5 was allowed and predicting no change gives 0.70. A change of insulator was 0.69 eV off for electrons, against 0.64, and 0.87 for holes, against 0.92. Without silica, both were about twice as far off as predicting no change. Against internal photoemission, the conduction edges of insulators other than silica lay 0.5 eV too low on silicon, on average, and 0.5 eV too high on germanium. Barriers for holes were 0.7 eV too high on average, and Al₂O₃'s and HfO₂'s on silicon 0.9 to 2.3 eV too high. Nine of the alloy channels weren't compared, SiGe among them. The channel's gap, which the barrier for electrons subtracts, is unchecked, as are the density, the permittivity and the bonds.", "properties": {}}, "caveats": ["The potential feels no long-range field, and it sets where the ions near the interface end up, and so the interface's dipole. Melting eight pairs again in r²SCAN moved their mean barriers by up to 0.7 eV, and the standard errors leave that out.", "A stack has a gap if r²SCAN gives it over 0.3 eV at its one k-point. The others are averaged in, and the mean is unsound if they are the majority.", "By our own rule, a cell is partly crystallised if its cations' strongest Bragg peak is over half a perfect crystal's. Glassy ones have 0.15 to 0.4 of it, and some lie between.", "The hybrid's gaps of these glasses can miss those of real films by about 2 eV either way. Silica's is 9.9 eV against a measured 8.9 (Afanas'ev and Stesmans, 2000)."], "this_stack": {"electron_barrier_ev": 1.308, "hole_barrier_ev": 2.082, "r2scan_gap_at_one_k_point_ev": 1.362}, "mean_of_all_stacks": {"electron_barrier_ev": 1.251, "hole_barrier_ev": 2.14, "percent_with_a_gap": 100.0}, "partly_crystallised": false, "strongest_bragg_peak_of_the_cations": 0.199, "mean_atom_of_the_channel_faces": {"bonds_to_insulator_anions": 2.188, "bonds_to_insulator_cations": 0.188, "bonds_along_the_face": 0.125, "share_with_under_four_bonds": 0.125}, "largest_force_left_ev_angstrom": 0.461, "quench_ps": 13.8, "structure_from_learned_potential": {"lattice_angstrom": [[11.782, 0.0, 0.0], [0.0, 11.782, 0.0], [0.0, 0.0, 32.736]], "sites_fractional": [["Ga", 0.9959, 0.9444, 0.4622], ["In", 0.2142, 0.2726, 0.4521], ["Ga", 0.9799, 0.5251, 0.4407], ["In", 0.2425, 0.7175, 0.4525], ["Ga", 0.51, 0.0289, 0.4418], ["In", 0.7469, 0.2431, 0.4542], ["Ga", 0.5302, 0.5243, 0.4419], ["In", 0.743, 0.7772, 0.448], ["As", 0.092, 0.3836, 0.4011], ["As", 0.3652, 0.1436, 0.4079], ["As", 0.1172, 0.8599, 0.408], ["As", 0.3824, 0.6165, 0.4019], ["As", 0.6208, 0.369, 0.4058], ["As", 0.9014, 0.1184, 0.4148], ["As", 0.6053, 0.8841, 0.4001], ["As", 0.8681, 0.6485, 0.3994], ["Ga", 0.9929, 0.2423, 0.3606], ["In", 0.2462, 0.9984, 0.3624], ["Ga", 0.002, 0.7526, 0.3582], ["In", 0.2449, 0.4932, 0.3587], ["Ga", 0.4956, 0.2506, 0.3603], ["In", 0.7589, 0.0085, 0.3627], ["Ga", 0.4961, 0.7484, 0.3589], ["In", 0.749, 0.4997, 0.3593], ["As", 0.1151, 0.125, 0.3149], ["As", 0.385, 0.375, 0.3149], ["As", 0.1151, 0.625, 0.3149], ["As", 0.385, 0.875, 0.3149], ["As", 0.6151, 0.125, 0.3149], ["As", 0.885, 0.375, 0.3149], ["As", 0.6151, 0.625, 0.3149], ["As", 0.885, 0.875, 0.3149], ["Ga", 0.0, 0.0, 0.2699], ["In", 0.25, 0.25, 0.2699], ["Ga", 0.0, 0.5, 0.2699], ["In", 0.25, 0.75, 0.2699], ["Ga", 0.5, 0.0, 0.2699], ["In", 0.75, 0.25, 0.2699], ["Ga", 0.5, 0.5, 0.2699], ["In", 0.75, 0.75, 0.2699], ["As", 0.1151, 0.375, 0.2249], ["As", 0.385, 0.125, 0.2249], ["As", 0.1151, 0.875, 0.2249], ["As", 0.385, 0.625, 0.2249], ["As", 0.6151, 0.375, 0.2249], ["As", 0.885, 0.125, 0.2249], ["As", 0.6151, 0.875, 0.2249], ["As", 0.885, 0.625, 0.2249], ["Ga", 0.0, 0.25, 0.1799], ["In", 0.25, 0.0, 0.1799], ["Ga", 0.0, 0.75, 0.1799], ["In", 0.25, 0.5, 0.1799], ["Ga", 0.5, 0.25, 0.1799], ["In", 0.75, 0.0, 0.1799], ["Ga", 0.5, 0.75, 0.1799], ["In", 0.75, 0.5, 0.1799], ["As", 0.1151, 0.125, 0.135], ["As", 0.385, 0.375, 0.135], ["As", 0.1151, 0.625, 0.135], ["As", 0.385, 0.875, 0.135], ["As", 0.6151, 0.125, 0.135], ["As", 0.885, 0.375, 0.135], ["As", 0.6151, 0.625, 0.135], ["As", 0.885, 0.875, 0.135], ["Ga", 0.0046, 0.9941, 0.0907], ["In", 0.252, 0.2515, 0.0884], ["Ga", 0.999, 0.5013, 0.0915], ["In", 0.248, 0.7533, 0.089], ["Ga", 0.4977, 0.9986, 0.0933], ["In", 0.7531, 0.2478, 0.0872], ["Ga", 0.5096, 0.4916, 0.0882], ["In", 0.7587, 0.7371, 0.0897], ["As", 0.1161, 0.3882, 0.0462], ["As", 0.3857, 0.1112, 0.047], ["As", 0.1119, 0.8745, 0.0438], ["As", 0.3805, 0.6117, 0.0448], ["As", 0.6232, 0.3708, 0.0366], ["As", 0.897, 0.1181, 0.0443], ["As", 0.609, 0.8657, 0.0494], ["As", 0.8948, 0.6193, 0.0418], ["Ga", 0.0222, 0.25, 0.0003], ["In", 0.2154, 0.0338, 0.9998], ["Ga", 0.0247, 0.7256, 0.9894], ["In", 0.2227, 0.5312, 0.9953], ["Ga", 0.5161, 0.2119, 0.0011], ["In", 0.7406, 0.9957, 0.0088], ["Ga", 0.4581, 0.7742, 0.0115], ["In", 0.8081, 0.4549, 0.9941], ["O", 0.6687, 0.6078, 0.7199], ["O", 0.6665, 0.8142, 0.859], ["O", 0.2667, 0.1118, 0.5497], ["O", 0.9077, 0.3211, 0.9716], ["O", 0.311, 0.8049, 0.6888], ["Ti", 0.0981, 0.3411, 0.544], ["O", 0.4821, 0.7093, 0.5447], ["N", 0.4488, 0.7299, 0.8175], ["O", 0.8277, 0.4639, 0.8107], ["O", 0.7919, 0.714, 0.6627], ["O", 0.3809, 0.9792, 0.634], ["O", 0.609, 0.6038, 0.6403], ["O", 0.8686, 0.6195, 0.7504], ["Ti", 0.7397, 0.9658, 0.7606], ["N", 0.8186, 0.2439, 0.8505], ["O", 0.3057, 0.7429, 0.6112], ["Ti", 0.2723, 0.8698, 0.6418], ["O", 0.73, 0.9459, 0.9464], ["O", 0.5141, 0.1222, 0.5736], ["O", 0.2022, 0.2094, 0.8909], ["O", 0.6425, 0.1011, 0.4609], ["O", 0.9295, 0.9102, 0.5663], ["Ti", 0.8133, 0.3134, 0.7968], ["O", 0.6027, 0.3966, 0.8566], ["Ti", 0.7716, 0.7346, 0.7191], ["O", 0.6827, 0.2553, 0.9137], ["O", 0.3949, 0.2263, 0.9667], ["O", 0.6079, 0.9898, 0.7869], ["O", 0.6497, 0.7917, 0.5072], ["Ti", 0.5162, 0.0564, 0.6274], ["O", 0.9584, 0.6114, 0.8679], ["O", 0.2291, 0.4154, 0.9502], ["O", 0.9894, 0.0751, 0.703], ["O", 0.221, 0.6996, 0.5182], ["O", 0.7588, 0.095, 0.7272], ["Ti", 0.756, 0.8716, 0.6454], ["Ti", 0.7433, 0.6419, 0.6124], ["N", 0.4851, 0.0051, 0.4986], ["O", 0.7932, 0.7246, 0.9179], ["O", 0.7153, 0.7969, 0.7719], ["O", 0.1618, 0.9079, 0.8348], ["O", 0.124, 0.6949, 0.7252], ["Ti", 0.5411, 0.5553, 0.6873], ["Ti", 0.4985, 0.097, 0.7997], ["Ti", 0.0162, 0.9467, 0.6105], ["O", 0.0195, 0.3207, 0.5926], ["O", 0.8895, 0.2631, 0.6704], ["Ti", 0.7449, 0.5317, 0.7711], ["O", 0.8014, 0.459, 0.9254], ["O", 0.6379, 0.9697, 0.633], ["O", 0.5178, 0.1635, 0.8486], ["O", 0.2489, 0.3522, 0.5564], ["O", 0.964, 0.8547, 0.9643], ["O", 0.605, 0.3547, 0.6028], ["O", 0.7937, 0.186, 0.5959], ["O", 0.3455, 0.538, 0.566], ["O", 0.3416, 0.8695, 0.5419], ["N", 0.3777, 0.5112, 0.8336], ["O", 0.9931, 0.7918, 0.8077], ["Ti", 0.0343, 0.5348, 0.6011], ["Ti", 0.8846, 0.1775, 0.7175], ["O", 0.663, 0.2457, 0.7953], ["O", 0.3889, 0.3395, 0.8979], ["Ti", 0.8583, 0.3023, 0.9111], ["O", 0.1121, 0.9601, 0.5004], ["O", 0.4788, 0.1954, 0.7565], ["O", 0.0188, 0.0963, 0.6128], ["O", 0.6794, 0.2384, 0.5174], ["O", 0.1585, 0.3689, 0.8247], ["Ti", 0.7691, 0.8684, 0.8983], ["Ti", 0.3298, 0.7009, 0.5604], ["O", 0.1794, 0.6951, 0.9724], ["Ti", 0.4749, 0.8508, 0.5084], ["O", 0.8643, 0.8778, 0.4829], ["N", 0.8586, 0.9999, 0.7991], ["O", 0.288, 0.4227, 0.4755], ["O", 0.2822, 0.8065, 0.7732], ["O", 0.4068, 0.7984, 0.4657], ["O", 0.1797, 0.9483, 0.9418], ["O", 0.7123, 0.9922, 0.5401], ["O", 0.9244, 0.8142, 0.7266], ["O", 0.9015, 0.9229, 0.651], ["Ti", 0.8596, 0.5174, 0.5292], ["O", 0.718, 0.8782, 0.7033], ["Ti", 0.0626, 0.648, 0.5254], ["Ti", 0.2144, 0.511, 0.8152], ["Ti", 0.0286, 0.9059, 0.9192], ["O", 0.4173, 0.4818, 0.6494], ["O", 0.1164, 0.8997, 0.6617], ["Ti", 0.6106, 0.7591, 0.8131], ["N", 0.326, 0.811, 0.8837], ["O", 0.6246, 0.6041, 0.8011], ["O", 0.6484, 0.617, 0.4618], ["Ti", 0.7177, 0.1059, 0.9284], ["Ti", 0.0067, 0.6946, 0.7609], ["O", 0.0819, 0.6686, 0.5837], ["O", 0.4414, 0.6303, 0.7238], ["N", 0.3673, 0.2898, 0.6166], ["N", 0.7436, 0.7884, 0.5916], ["Ti", 0.02, 0.9264, 0.7049], ["O", 0.73, 0.3909, 0.7484], ["Ti", 0.2824, 0.2818, 0.9352], ["O", 0.4943, 0.5171, 0.499], ["O", 0.7119, 0.0463, 0.8757], ["O", 0.8718, 0.4664, 0.4779], ["O", 0.0958, 0.7785, 0.9004], ["Ti", 0.3111, 0.8734, 0.825], ["O", 0.6352, 0.1246, 0.9803], ["O", 0.1638, 0.919, 0.5889], ["Ti", 0.607, 0.0871, 0.5197], ["O", 0.2103, 0.6277, 0.8566], ["O", 0.1471, 0.1839, 0.9765], ["Ti", 0.7123, 0.2919, 0.569], ["Ti", 0.2186, 0.9686, 0.5403], ["Ti", 0.0659, 0.7008, 0.8493], ["O", 0.086, 0.9529, 0.7563], ["O", 0.0927, 0.2586, 0.4994], ["Ti", 0.3752, 0.6665, 0.8657], ["Ti", 0.6032, 0.6357, 0.517], ["Ti", 0.2568, 0.8114, 0.9353], ["O", 0.9084, 0.6746, 0.5235], ["O", 0.8223, 0.3843, 0.5553], ["Ti", 0.3059, 0.4428, 0.6128], ["N", 0.0322, 0.4948, 0.5417], ["O", 0.5626, 0.3931, 0.6951], ["Ti", 0.3707, 0.431, 0.5192], ["Ti", 0.4684, 0.4482, 0.8769], ["O", 0.3771, 0.8333, 0.9709], ["O", 0.8806, 0.5578, 0.6077], ["O", 0.9985, 0.3251, 0.8906], ["O", 0.2862, 0.566, 0.7676], ["Ti", 0.5068, 0.3275, 0.6441], ["O", 0.3794, 0.0035, 0.8119], ["N", 0.9108, 0.9336, 0.881], ["Ti", 0.5752, 0.3169, 0.7496], ["O", 0.0787, 0.5989, 0.799], ["O", 0.7092, 0.5784, 0.5505], ["O", 0.0279, 0.1094, 0.8379], ["Ti", 0.0977, 0.2506, 0.8566], ["O", 0.9225, 0.2536, 0.7642], ["Ti", 0.8762, 0.5965, 0.915], ["Ti", 0.8604, 0.0746, 0.8494], ["Ti", 0.7974, 0.863, 0.542], ["O", 0.8659, 0.1441, 0.9265], ["Ti", 0.2812, 0.7109, 0.7324], ["Ti", 0.9289, 0.2198, 0.6196], ["Ti", 0.032, 0.9569, 0.8066], ["Ti", 0.4459, 0.5731, 0.7853], ["O", 0.9694, 0.6026, 0.957], ["O", 0.1636, 0.4803, 0.6287], ["O", 0.4586, 0.5878, 0.9033], ["O", 0.5345, 0.1787, 0.6597], ["O", 0.4391, 0.2932, 0.5244], ["O", 0.0843, 0.6159, 0.468], ["Ti", 0.6452, 0.2503, 0.8566], ["O", 0.5051, 0.4307, 0.7719], ["Ti", 0.3737, 0.2143, 0.5661]]}, "structure_after_r2scan": {"lattice_angstrom": [[11.782, 0.0, 0.0], [0.0, 11.782, 0.0], [0.0, 0.0, 32.736]], "sites_fractional": [["Ga", 0.0062, 0.945, 0.4627], ["In", 0.2218, 0.2776, 0.4524], ["Ga", 0.9895, 0.5314, 0.4431], ["In", 0.2508, 0.7203, 0.4546], ["Ga", 0.5155, 0.0324, 0.4432], ["In", 0.7535, 0.2446, 0.4543], ["Ga", 0.5374, 0.5284, 0.443], ["In", 0.7486, 0.78, 0.4491], ["As", 0.0953, 0.3871, 0.4021], ["As", 0.3699, 0.1458, 0.4088], ["As", 0.1231, 0.8593, 0.4081], ["As", 0.3883, 0.6202, 0.403], ["As", 0.6242, 0.3708, 0.4067], ["As", 0.9065, 0.1204, 0.4146], ["As", 0.6087, 0.8864, 0.4012], ["As", 0.874, 0.6502, 0.4008], ["Ga", 0.9951, 0.2453, 0.3609], ["In", 0.2487, 0.0007, 0.363], ["Ga", 0.0045, 0.7544, 0.3583], ["In", 0.2488, 0.4971, 0.3597], ["Ga", 0.4982, 0.2528, 0.3606], ["In", 0.761, 0.0105, 0.3631], ["Ga", 0.4989, 0.7512, 0.3593], ["In", 0.7521, 0.5024, 0.3602], ["As", 0.1151, 0.125, 0.3149], ["As", 0.385, 0.375, 0.3149], ["As", 0.1151, 0.625, 0.3149], ["As", 0.385, 0.875, 0.3149], ["As", 0.6151, 0.125, 0.3149], ["As", 0.885, 0.375, 0.3149], ["As", 0.6151, 0.625, 0.3149], ["As", 0.885, 0.875, 0.3149], ["Ga", 0.0, 0.0, 0.2699], ["In", 0.25, 0.25, 0.2699], ["Ga", 0.0, 0.5, 0.2699], ["In", 0.25, 0.75, 0.2699], ["Ga", 0.5, 0.0, 0.2699], ["In", 0.75, 0.25, 0.2699], ["Ga", 0.5, 0.5, 0.2699], ["In", 0.75, 0.75, 0.2699], ["As", 0.1151, 0.375, 0.2249], ["As", 0.385, 0.125, 0.2249], ["As", 0.1151, 0.875, 0.2249], ["As", 0.385, 0.625, 0.2249], ["As", 0.6151, 0.375, 0.2249], ["As", 0.885, 0.125, 0.2249], ["As", 0.6151, 0.875, 0.2249], ["As", 0.885, 0.625, 0.2249], ["Ga", 0.0, 0.25, 0.1799], ["In", 0.25, 0.0, 0.1799], ["Ga", 0.0, 0.75, 0.1799], ["In", 0.25, 0.5, 0.1799], ["Ga", 0.5, 0.25, 0.1799], ["In", 0.75, 0.0, 0.1799], ["Ga", 0.5, 0.75, 0.1799], ["In", 0.75, 0.5, 0.1799], ["As", 0.1151, 0.125, 0.135], ["As", 0.385, 0.375, 0.135], ["As", 0.1151, 0.625, 0.135], ["As", 0.385, 0.875, 0.135], ["As", 0.6151, 0.125, 0.135], ["As", 0.885, 0.375, 0.135], ["As", 0.6151, 0.625, 0.135], ["As", 0.885, 0.875, 0.135], ["Ga", 0.0026, 0.9937, 0.0899], ["In", 0.2525, 0.2521, 0.0882], ["Ga", 0.9962, 0.5024, 0.0899], ["In", 0.2523, 0.7479, 0.0883], ["Ga", 0.4994, 0.9966, 0.0929], ["In", 0.7518, 0.2478, 0.0874], ["Ga", 0.5037, 0.4955, 0.087], ["In", 0.7614, 0.7329, 0.0897], ["As", 0.118, 0.3895, 0.0452], ["As", 0.3837, 0.1081, 0.047], ["As", 0.121, 0.8775, 0.0421], ["As", 0.3721, 0.6074, 0.0398], ["As", 0.6159, 0.3667, 0.0368], ["As", 0.8951, 0.1169, 0.0439], ["As", 0.6129, 0.8641, 0.05], ["As", 0.8942, 0.6214, 0.0399], ["Ga", 0.0236, 0.2464, 0.0013], ["In", 0.2232, 0.0365, 0.9954], ["Ga", 0.0582, 0.7588, 0.9828], ["In", 0.1942, 0.5393, 0.9876], ["Ga", 0.5109, 0.2066, 0.9999], ["In", 0.7381, 0.9959, 0.0076], ["Ga", 0.4657, 0.7697, 0.0113], ["In", 0.8008, 0.4479, 0.9984], ["O", 0.6747, 0.617, 0.7209], ["O", 0.6922, 0.8139, 0.8633], ["O", 0.2759, 0.1164, 0.5482], ["O", 0.9049, 0.3162, 0.9745], ["O", 0.3204, 0.8206, 0.6961], ["Ti", 0.1076, 0.3519, 0.5444], ["O", 0.491, 0.7134, 0.5475], ["N", 0.4785, 0.7075, 0.8109], ["O", 0.8502, 0.4643, 0.8049], ["O", 0.7858, 0.7275, 0.6647], ["O", 0.3889, 0.9876, 0.6377], ["O", 0.6173, 0.6084, 0.64], ["O", 0.8735, 0.625, 0.7479], ["Ti", 0.7374, 0.9896, 0.7588], ["N", 0.8284, 0.2559, 0.8524], ["O", 0.3163, 0.7511, 0.616], ["Ti", 0.2828, 0.8776, 0.6472], ["O", 0.7433, 0.949, 0.9445], ["O", 0.522, 0.1253, 0.5743], ["O", 0.2062, 0.2028, 0.8897], ["O", 0.6466, 0.1065, 0.4622], ["O", 0.943, 0.9244, 0.5665], ["Ti", 0.8325, 0.3158, 0.7975], ["O", 0.607, 0.4045, 0.8613], ["Ti", 0.7761, 0.7479, 0.7221], ["O", 0.6958, 0.2658, 0.9165], ["O", 0.3888, 0.2157, 0.9653], ["O", 0.6065, 0.0154, 0.785], ["O", 0.6555, 0.7948, 0.5079], ["Ti", 0.5244, 0.0625, 0.6286], ["O", 0.9684, 0.5849, 0.8705], ["O", 0.218, 0.41, 0.9483], ["O", 0.966, 0.0749, 0.7055], ["O", 0.2306, 0.7065, 0.5213], ["O", 0.7476, 0.1302, 0.7301], ["Ti", 0.7674, 0.8795, 0.6456], ["Ti", 0.7523, 0.6506, 0.6131], ["N", 0.4928, 0.009, 0.5001], ["O", 0.8287, 0.7206, 0.924], ["O", 0.7137, 0.8138, 0.7722], ["O", 0.1479, 0.9459, 0.8448], ["O", 0.1348, 0.7026, 0.7256], ["Ti", 0.5495, 0.56, 0.6865], ["Ti", 0.4928, 0.1132, 0.7995], ["Ti", 0.0308, 0.9539, 0.6121], ["O", 0.033, 0.3219, 0.592], ["O", 0.9093, 0.2804, 0.6709], ["Ti", 0.7546, 0.5245, 0.766], ["O", 0.8229, 0.4694, 0.9312], ["O", 0.6449, 0.9745, 0.6334], ["O", 0.5203, 0.1802, 0.8473], ["O", 0.2581, 0.3599, 0.5568], ["O", 0.9942, 0.8743, 0.9526], ["O", 0.6153, 0.3583, 0.6027], ["O", 0.8066, 0.1916, 0.5982], ["O", 0.3528, 0.5448, 0.5675], ["O", 0.3541, 0.8741, 0.5456], ["N", 0.3852, 0.4986, 0.8269], ["O", 0.007, 0.7864, 0.8084], ["Ti", 0.0458, 0.5503, 0.6035], ["Ti", 0.8826, 0.1986, 0.7184], ["O", 0.6759, 0.2657, 0.7981], ["O", 0.388, 0.3453, 0.8999], ["Ti", 0.8663, 0.3055, 0.9137], ["O", 0.1229, 0.9561, 0.5015], ["O", 0.4871, 0.2206, 0.7581], ["O", 0.0327, 0.1023, 0.6176], ["O", 0.694, 0.2406, 0.519], ["O", 0.1639, 0.3625, 0.823], ["Ti", 0.7956, 0.8591, 0.9018], ["Ti", 0.3386, 0.7098, 0.5641], ["O", 0.2126, 0.7163, 0.9649], ["Ti", 0.4844, 0.8546, 0.5103], ["O", 0.873, 0.882, 0.4833], ["N", 0.8569, 0.0124, 0.7985], ["O", 0.297, 0.4273, 0.4757], ["O", 0.2726, 0.8009, 0.7848], ["O", 0.4123, 0.8013, 0.4687], ["O", 0.2102, 0.9503, 0.9367], ["O", 0.7226, 0.9954, 0.5404], ["O", 0.9335, 0.8152, 0.7274], ["O", 0.9165, 0.919, 0.6508], ["Ti", 0.8695, 0.5281, 0.5322], ["O", 0.7375, 0.9, 0.7053], ["Ti", 0.071, 0.6605, 0.5278], ["Ti", 0.2242, 0.5008, 0.8115], ["Ti", 0.0587, 0.9136, 0.9047], ["O", 0.427, 0.4851, 0.6494], ["O", 0.1284, 0.9155, 0.665], ["Ti", 0.6385, 0.7486, 0.8162], ["N", 0.3383, 0.8168, 0.8755], ["O", 0.6818, 0.6077, 0.8075], ["O", 0.6561, 0.6196, 0.4632], ["Ti", 0.721, 0.1119, 0.9278], ["Ti", 0.0136, 0.6943, 0.7604], ["O", 0.0915, 0.6846, 0.5861], ["O", 0.4451, 0.6324, 0.7219], ["N", 0.3773, 0.295, 0.6157], ["N", 0.7589, 0.797, 0.5922], ["Ti", 0.0219, 0.9346, 0.707], ["O", 0.7603, 0.3772, 0.7422], ["Ti", 0.2782, 0.279, 0.9342], ["O", 0.5001, 0.5247, 0.5], ["O", 0.7081, 0.0709, 0.874], ["O", 0.8831, 0.4765, 0.4814], ["O", 0.0966, 0.7713, 0.8912], ["Ti", 0.2891, 0.9015, 0.828], ["O", 0.632, 0.1219, 0.9786], ["O", 0.177, 0.9262, 0.5906], ["Ti", 0.6168, 0.0907, 0.5211], ["O", 0.2177, 0.6147, 0.8531], ["O", 0.1444, 0.1819, 0.9743], ["Ti", 0.7268, 0.2969, 0.5703], ["Ti", 0.23, 0.9717, 0.5411], ["Ti", 0.0691, 0.6759, 0.8471], ["O", 0.083, 0.9599, 0.7594], ["O", 0.1011, 0.2692, 0.5], ["Ti", 0.3793, 0.6695, 0.8565], ["Ti", 0.6107, 0.6412, 0.5185], ["Ti", 0.2951, 0.8212, 0.9328], ["O", 0.9161, 0.6876, 0.5264], ["O", 0.8339, 0.3947, 0.5589], ["Ti", 0.3146, 0.4482, 0.6132], ["N", 0.0424, 0.5082, 0.5448], ["O", 0.5751, 0.3992, 0.6939], ["Ti", 0.3776, 0.4371, 0.52], ["Ti", 0.4651, 0.4494, 0.8748], ["O", 0.416, 0.8414, 0.9662], ["O", 0.8914, 0.5714, 0.6111], ["O", 0.0089, 0.3282, 0.894], ["O", 0.2923, 0.5669, 0.7641], ["Ti", 0.5168, 0.3318, 0.6437], ["O", 0.3708, 0.0214, 0.8099], ["N", 0.9199, 0.94, 0.8759], ["Ti", 0.6014, 0.322, 0.748], ["O", 0.0809, 0.5878, 0.7955], ["O", 0.7186, 0.5872, 0.5527], ["O", 0.0207, 0.1213, 0.8384], ["Ti", 0.0988, 0.2526, 0.8574], ["O", 0.9425, 0.2512, 0.7655], ["Ti", 0.9122, 0.5937, 0.9219], ["Ti", 0.8589, 0.0867, 0.8508], ["Ti", 0.8159, 0.8699, 0.5425], ["O", 0.8718, 0.1449, 0.9246], ["Ti", 0.2853, 0.7199, 0.7375], ["Ti", 0.9427, 0.2268, 0.6212], ["Ti", 0.017, 0.9613, 0.8085], ["Ti", 0.456, 0.5717, 0.7799], ["O", 0.0223, 0.6099, 0.9618], ["O", 0.1719, 0.4871, 0.6294], ["O", 0.4493, 0.5953, 0.8973], ["O", 0.5451, 0.1842, 0.6607], ["O", 0.4492, 0.2998, 0.5246], ["O", 0.093, 0.6228, 0.4707], ["Ti", 0.6542, 0.259, 0.8574], ["O", 0.5652, 0.4569, 0.7695], ["Ti", 0.3844, 0.2178, 0.5655]]}, "definitions": "The barrier for holes is the channel's valence edge less the insulator's, and that for electrons is the insulator's conduction edge less the channel's. By our own rule, the glass's valence edge passes over one filled level for every 20 anions, which in oxides usually puts it 0.2 to 0.7 eV under the highest, and with nitrogen can put it further. Its conduction edge passes over up to as many empty levels that are spread over fewer than ten atoms.", "run_times": ["r²SCAN and HSE06 on the channel's crystal in our DFT code (8 atoms): 279 s on 16 vCPUs (AMD EPYC).", "melt, quench and vibrations of the glass with PET-MAD, 6 runs (105 atoms): 2,280 to 2,873 s each on 4 vCPUs (AMD EPYC).", "r²SCAN relaxation of the glass in our DFT code, 6 runs (105 atoms): 161 to 489 s each on 16 vCPUs (AMD EPYC).", "levels of the glass in our DFT code, once with HSE06 and twice with dielectric-dependent PBE0, 6 runs (105 atoms): 326 to 529 s each on 16 vCPUs (AMD EPYC, Intel Xeon).", "melt and quench of the insulator on the channel with PET-MAD, 10 runs (245 atoms): 567 to 1,699 s each on 16 vCPUs (AMD EPYC, Intel Xeon).", "r²SCAN relaxation of the stack in our DFT code, 10 runs (245 atoms): 307 to 606 s each on 16 vCPUs (AMD EPYC, Intel Xeon)."]}